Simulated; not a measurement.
{"film": "Ru", "face": "Ru(0001)", "precursor": "Ru(acac)3", "co_reactants": ["NH3", "H2"], "abbreviations": {"Hacac": "acetylacetone (enol), C5H8O2", "acac": "acetylacetonate, C5H7O2"}, "about": "A calculated cycle of thermal atomic layer deposition (ALD), in growth on one face of the film itself, so it says nothing of nucleation on another material. Its values are calculated, and use a measurement only where they say so. The precursor and the process may never have been tried, and volatility wasn't calculated. * marks an adsorbed species, (g) a gas and (s) a solid. Formulas show which atoms are joined, and no multiple bonds.", "caveat": "In rev-vdW-DF2's tests of this slab with Cl, CO and an adatom, a finer k-mesh than the energies' moved an energy of adsorption by up to 0.01 eV (0.5%), a wider cell (where the site was the same) by 0.01 eV (0.6%), and more held layers by 0.07 eV (3.3%), where the percentages are of those energies' mean size.", "series": ["Thermal ALD on Ru(0001) with NH3 and then H2, in which the metal's precursor changes", "Thermal ALD on Ru(0001) from Ru(acac)3, in which the co-reactant changes", "Thermal ALD from Ru(acac)3 and NH3 and then H2, in which the film or its face changes"], "conditions": "Ru(acac)3 at 10 Pa for 2 s, then NH3 at 100 Pa for 10 s, then H2 at 100 Pa for 10 s, each followed by 5 s in vacuum.", "method": {"slab": "The slab was cut from the crystal at rev-vdW-DF2's lattice (a = 2.711, c = 4.276 Å), and is 6.4 Å thick, with its lowest 50% of atoms held.", "dft": "Plane-wave PAW DFT in our DFT code. Each adsorbed fragment and each step was calculated alone on a slab about 11 to 14 Å wide. Learned potentials proposed poses and paths, and rev-vdW-DF2 gave the structures and the adsorbates' harmonic vibrations. r²SCAN+rVV10, optB88-vdW and RPBE are single points on those. optB88-vdW is close kin to rev-vdW-DF2, so their agreement shows little. RPBE has no dispersion, and can leave a molecule unbound on those structures, which acts as a false barrier to its landing, so its kinetics means little for bulky precursors.", "network": "The steps were listed by rule: the loss of each ligand, the scissions of small fragments, chosen transfers of H and of ligands, and the ways to volatile products. A step outside that list may be faster. A metal complex or silane that any of our cycles doses is taken only in the pose in which it lands, even where a step makes it on the face. Some have a form that is lower by 0.2 to about 2 eV, so such a step can be far too slow. A larger ligand breaks down only by the one or two routes that a rough search with the learned potential PET-MAD found easiest, and takes H in one order. That choice matters: for one Ru precursor, adding other cycles' carbon fragments cut the growth 7 to 600 times, and the precursor's own deposition thousands of times.", "rates": "Harmonic transition-state theory, on the adsorbates' own modes less a saddle's lowest, with those under 50 cm⁻¹ raised to that, and ideal gases with their full entropy. There's no tunnelling, and equivalent paths count once. Diffusion and a molecule's landing in its adsorbed state are assumed to have no barrier. An atom joins or leaves a solid, with no barrier, as a bare adatom. On a flat face a lone one usually lies well above the solid, so the last ligand may leave more easily at a real step or island. A metal atom can also do so with one of the face's O, as at a kink, and in a further run with one halogen. Either can give etching, which may or may not be real. Where DFT's layers of a compound film's own elements, or of Al or Zn, gather into islands, atoms also pass straight between those and the solids, which can speed etching as well as growth, though a step's values are a lone adatom's. Other atoms first have to leave theirs.", "simulation": "Our own mean-field rate equations, with 15 sites a nm² and nothing fitted to measurements, ran from the clean face for up to 100 cycles. Residues can go on building up for thousands, so even a growth that isn't marked as still changing may later fall, or stop. By-products never return, one with a metal, Si or B but no C or H leaves no faster than its vapour pressure in that functional allows (where it isn't also a reactant, and the calculated solids and 100 Pa of O2 can make it up; RPBE's is often many powers of ten above the others', and can give false etching), and the face keeps its structure. In a cycle, residues stay on top and block the face, and a solid that their chemical potentials favour is only noted. The precursor was also run by itself, on the steps that all its cycles on this face share, and once more with its metal's carbides, nitrides, oxides and phosphides free to grow and one atomic layer of the film within reach. Any carbon of its own can also become graphite, with no barrier, in a third such run, and in no other. In those three its own O, and its N except on a nitride, are crowded as its other fragments are. No other solid has a surface of its own, so the model can miss the growth of an oxide that ends a real window. The cycles ended sooner only where they repeated exactly, or were very slow to integrate. Any others are marked as still changing if their deposit varied by over 5% plus 0.005 atoms a nm² in the last 30, unless they swing. A swing's mean can depend on the time steps. Bare foreign adatoms that are under 1e-20 a site name no solid, unless the face also holds islands of them, or bare carbon chains.", "crowding": "A fragment's binding weakens as in DFT's layers of it, or of one with the same two or more atoms other than H, and steeply beyond the densest, which a small cell can make too sharp for a large ligand. Any other, and NH3, is raised by the layer's spreading pressure times its van der Waals footprint, and if it's volatile by at most its binding. Any attraction in DFT's layers is left out, unless single atoms gather into islands. A gas with a calculated vapour pressure counts as volatile above 1e-4 Pa, a sharp switch that can itself start or stop the growth. Only this cycle's own layers lend their curves, so another cycle on this face may crowd the same fragment differently. A molecule that may lie on top of the layer takes almost no room, so one that evaporates slowly can pile up past a layer. A metal complex's saddle is raised as its reactants are, and any other by the mean of its two sides. There are no hydrogen bonds between unlike species, so NH3 and H2O are hindered too much. In 5678 of our rev-vdW-DF2 calculations of a fragment or a saddle in a layer of another, made after this rule was chosen, the mean rise was 0.52 eV, and 0.80 eV by this rule, whose mean error was 0.50 eV (77% of the rises' mean size). 40% of those layers were of O, CO, Cl or F, and 75% on pure metals. A full layer can jam, since a step's products need their whole size in it, which can give a false lack of growth. Growth can be very sensitive to those sizes: making one residue 7% smaller cut one cycle's a hundredfold, and giving fragments that differ only in H their own sizes, in place of one, moved some onsets by over 200 K, in several functionals alike. The model also assumes that H crowds only H, that bare metal atoms crowd only each other, that a co-reactant's own O, N, halogen, Si, B, Al or Zn species crowd only each other (but for O beside a halide or oxide precursor), and that all the rest crowd each other. In DFT's layers those groups do crowd each other. The assumption stands in for a real layer's defects and for reactions on top of it, so the groups' amounts can add up to more than a real face holds. One further run has a single group. Where a layer was calculated in two cells, and its lone fragment binds more strongly in the wider one than in the narrower, that gain is left out, as is any smaller repulsion."}, "checks_against_measurements": ["This model missed our pass mark against published processes (70% of each outcome right, and temperatures within 50 K, better than guessing their median and 75% in order). So did an earlier version, whose cases guided its changes. It ran at its own doses, on flat faces, and is fitted to no case, but wasn't built blind to any. Growth counted, self-limited or not, at any temperature that the paper tried, unless one foreign solid stayed favoured. The figures are rev-vdW-DF2's. Its new cases are too few for a pass. Of 6 processes that grew the metal, it grew it in 3, but all of those are just old cases with one more dose. In 6 that grew an oxide or a nitride, it grew no metal, but nothing else either. For 7 precursors, its temperatures of decomposition were a mean 219 K from the published ones (42% of the absolute temperature; +162 K with its sign), or 120 K (23%; +40 K) if their carbon can become graphite, against 85 K for guessing their median. Many of the published ones are only upper bounds, and one is disputed. On the old cases, which are no test of the changes, it grew the metal in 19 of the 24 that did (RPBE in 4, and rev-vdW-DF2 in 2 if every adsorbate crowds every other), and wrongly in 3 of the 11 that didn't. It was off by 78 K (16%; +58 K) in 18 lowest reported temperatures of growth, against 47 K for guessing, and by 267 K (50%; +255 K) in 8 of decomposition, or 126 K (24%; +37 K) with graphite, against 86 K. Temperatures outside 50 to 650 °C count as those ends, and without graphite 9 of the 15 precursors didn't decompose below 650 °C. Most of the processes that grew the metal burn the ligands of Ru, Rh or Ir, and none confirms the model's growth from a chloride, or of a silicide or an aluminide.", "Against the tabulated enthalpies of 26 whole reactions of 12 precursors (halides, carbonyls and RuO₄), for each molecule of precursor, the mean absolute error was 1.57 eV (47% of the mean size) in rev-vdW-DF2, 1.59 (47%) in r²SCAN+rVV10, 1.94 (57%) in optB88-vdW and 1.76 (52%) in RPBE. Every one was too far uphill in every method, so the methods' spread doesn't show this error. VASP repeated three of them in all but RPBE, and was a further 0.05 to 0.36 eV uphill (2% to 13% of the error). In rev-vdW-DF2, 93 differences between them of over 0.3 eV (5.1 on average) were 15% off, and 95% had the right sign. So rev-vdW-DF2 missed our pass mark (0.5 eV and 15%). For 3 that burn two precursors' ligands, the mean absolute error was 5.53 eV (8.9% of the mean size) in rev-vdW-DF2, 4.46 (7.1%) in r²SCAN+rVV10, 5.67 (9.1%) in optB88-vdW and 4.88 (7.8%) in RPBE. So rev-vdW-DF2 missed our pass mark (the same).", "Against 15 barriers of small molecules on Ru, Rh, Ir and NiAl, derived from measurements (three are those of functionals that match molecular beams, one of them RPBE), the mean absolute error was 0.41 eV (46% of the mean size) in rev-vdW-DF2, 0.50 (55%) in r²SCAN+rVV10, 0.35 (39%) in optB88-vdW and 0.16 (18%) in RPBE. On average rev-vdW-DF2 put the 7 from the gas 0.56 eV (77%) too low, the 5 splittings on the surface 0.29 eV (31%) too low and the 3 recombinations 0.28 eV (22%) too high. In rev-vdW-DF2, 29 differences between them of over 0.2 eV (0.87 on average) were 58% off, and 86% had the right sign. So rev-vdW-DF2 missed our pass mark (0.2 eV and 25%, with differences under 50% off and 85% right in sign). RPBE met it. Trends between faces are barely tested. No measured case had a halogen, a precursor or a large ligand, or was on Mo or a silicide.", "Against 9 binding energies of H, O and small molecules on Ru, Rh and Ir, derived from measurements, the mean absolute error was 0.33 eV (29% of the mean size) in rev-vdW-DF2, 0.49 (43%) in r²SCAN+rVV10, 0.33 (29%) in optB88-vdW and 0.29 (25%) in RPBE. In rev-vdW-DF2, all of them were too strong. RPBE's error is mostly that of NH₃ and two alkanes, which it binds too weakly or not at all. In rev-vdW-DF2, 7 differences between them of over 0.2 eV (0.61 on average) were 25% off, and 100% had the right sign. So rev-vdW-DF2 missed our pass mark (0.2 eV and 25%, with differences under 50% off and 85% right in sign). Trends between faces are barely tested. No measured case had a halogen, a precursor or a large ligand, or was on Mo or a compound."], "this_network": {"fragments": 67, "steps": {"with a saddle": 103, "with no saddle on their lowest proposed path": 2, "with an estimated top": 1}, "layers": 17}, "how_steps_are_given": "Each functional's list is the reaction energy and the barrier (electronic, in eV), and log10 of the rate constant per second at 200, 300 and 400 °C. All are for the bare face, and count from reactants that lie apart, so crowding changes them. A rate is the constant times each reactant's coverage, and a landing's is for one site at its dose's pressure. The bonds and the prefactor are rev-vdW-DF2's, and the prefactor goes with the electronic barrier at 300 °C. The lists of fastest steps rank only scissions, chosen transfers and desorption, and not additions or most other reverse steps, which may be faster.", "cycle": {"simulation": "rev-vdW-DF2's at 375 °C", "outcome": "self-limited growth", "its last cycle's balance for each Ru atom, to two figures, without traces but with side reactions, which an endless supply of gas can make huge": "Ru(acac)3(g) + 9.3 NH3(g) → Ru(s) + 9 HCN(g) + 6 CO(g) + 20 H2(g) + 0.15 N2(g)", "route": "One closed route along that cycle's net flows, for one unit of Ru. Others run beside it, so its net reaction needn't be the balance. On balance this route takes up no H2.", "net": {"reaction": "Ru(acac)3(g) + 9 NH3(g) → Ru(s) + 9 HCN(g) + 6 CO(g) + 39/2 H2(g)", "electronic energy, and free energy at 200, 300 and 400 °C with each gas at 1 bar, in eV": {"rev-vdW-DF2": [28.34, 7.37, 4.01, 0.61], "r²SCAN+rVV10": [31.78, 10.8, 7.44, 4.04], "optB88-vdW": [27.25, 6.27, 2.91, -0.49], "RPBE": [25.15, 4.17, 0.81, -2.59]}, "agreement": "The functionals agree on the sign at 300 °C, where they differ by up to 6.63 eV, or 175% of its mean size.", "by_other_methods": {"about": "Enthalpy at 298 K, partly from measurement. The gases and the solid's free atoms are in each method, in Gaussians, with rev-vdW-DF2's vibrations. The atoms condense by their elements' measured enthalpies of sublimation (CRC Handbook, 2000), and a compound forms from its elements in rev-vdW-DF2. It has no spin–orbit coupling, whose lowering of a heavy atom would put deposition further downhill. No rate or simulation uses it. Against the tabulated enthalpies of 12 reductions of gaseous halides and oxides by H₂, the mean absolute error was 0.46 eV (20% of the mean size) in ωB97M-V, 0.55 (23%) in ωB97M(2) and 0.35 (15%) in CCSD(T). So ωB97M-V missed our pass mark (0.5 eV and 15%). On the 26 reactions by which the slabs' methods were checked, the mean absolute error was 0.72 eV (21% of the mean size) in ωB97M-V, 0.85 (25%) in ωB97M(2) and 0.32 (9.4%) in CCSD(T). On the 3 that burn ligands, the mean absolute error was 1.68 eV (2.7% of the mean size) in ωB97M-V, 1.68 (2.7%) in ωB97M(2) and 0.32 (2.1%) in CCSD(T) (on the 1 that gave a value). No scored case had Rh or Ir.", "enthalpy_at_25_°C_eV": {"ωB97M-V": 22.15, "ωB97M(2)": 21.46}}}, "doses": [{"dose": "Ru(acac)3", "sum": "Ru(acac)3(g) → Ru(s) + 6 CO(g) + 21/2 H2(g) + 3/2 C2* + 6 C*", "steps": [{"step": "Ru(acac)3(g) → Ru(acac)3*", "rev-vdW-DF2": [-3.3, 0.0, 3.6, 3.6, 3.5], "r²SCAN+rVV10": [-3.88, 0.0, 3.6, 3.6, 3.5], "optB88-vdW": [-3.23, 0.0, 3.6, 3.6, 3.5], "RPBE": [1.01, 1.01, -16.8, -15.0, -13.7]}, {"step": "Ru(acac)3* → Ru(CH3C(O)CHC(CH2)O)(acac)2* + H*", "rev-vdW-DF2": [-1.77, 0.24, 11.6, 11.9, 12.0], "r²SCAN+rVV10": [-2.25, 0.13, 12.8, 12.8, 12.8], "optB88-vdW": [-1.5, 0.34, 10.5, 10.9, 11.3], "RPBE": [-0.39, 0.28, 11.2, 11.5, 11.7], "bonds_at_the_saddle": "C–H 1.42 Å", "log10_prefactor": 14.0}, {"step": "Ru(CH3C(O)CHC(CH2)O)(acac)2* → Ru(acac)2* + CH3C(O)CHC(CH2)O*", "rev-vdW-DF2": [-0.54, 0.59, 7.0, 8.1, 8.9], "r²SCAN+rVV10": [-0.44, 0.82, 4.5, 6.1, 7.2], "optB88-vdW": [-0.43, 0.57, 7.3, 8.3, 9.1], "RPBE": [-0.67, 0.37, 9.4, 10.1, 10.6], "bonds_at_the_saddle": "Ru–O 2.77 Å", "log10_prefactor": 13.3}, {"step": "Ru(acac)2* → Ru(CH3C(O)CHC(CH2)O)(acac)* + H*", "rev-vdW-DF2": [-0.67, 0.23, 11.9, 12.1, 12.3], "r²SCAN+rVV10": [-0.81, 0.16, 12.7, 12.8, 12.9], "optB88-vdW": [-0.61, 0.32, 11.0, 11.3, 11.6], "RPBE": [-0.55, 0.34, 10.7, 11.1, 11.4], "bonds_at_the_saddle": "C–H 1.40 Å", "log10_prefactor": 14.1}, {"step": "Ru(CH3C(O)CHC(CH2)O)(acac)* → Ru(acac)* + CH3C(O)CHC(CH2)O*", "note": "Its top is the highest of several saddles.", "rev-vdW-DF2": [0.34, 1.27, 0.2, 2.5, 4.1], "r²SCAN+rVV10": [0.42, 1.4, -1.2, 1.3, 3.1], "optB88-vdW": [0.26, 1.33, -0.4, 2.0, 3.7], "RPBE": [-0.86, 1.04, 2.6, 4.5, 5.8], "bonds_at_the_saddle": "Ru–O 2.94 Å", "log10_prefactor": 13.6}, {"step": "Ru(acac)* → Ru(CH3C(O)CHC(CH2)O)* + H*", "rev-vdW-DF2": [-0.72, 0.23, 10.7, 10.9, 11.0], "r²SCAN+rVV10": [-0.91, 0.08, 12.4, 12.2, 12.1], "optB88-vdW": [-0.56, 0.43, 8.6, 9.2, 9.5], "RPBE": [0.11, 1.06, 1.9, 3.6, 4.8], "bonds_at_the_saddle": "C–H 1.39 Å", "log10_prefactor": 12.9}, {"step": "Ru(CH3C(O)CHC(CH2)O)* → Ru* + CH3C(O)CHC(CH2)O*", "rev-vdW-DF2": [-0.05, 0.51, 7.1, 8.0, 8.7], "r²SCAN+rVV10": [-0.1, 0.51, 7.1, 8.0, 8.7], "optB88-vdW": [0.04, 0.51, 7.1, 8.0, 8.7], "RPBE": [0.18, 0.55, 6.7, 7.7, 8.4], "bonds_at_the_saddle": "Ru–O 2.33 Å", "log10_prefactor": 12.5}, {"step": "CH3C(O)CHC(CH2)O* → CH2C(O)CHC(CH2)O* + H*", "times": "3", "rev-vdW-DF2": [-0.6, 0.17, 11.9, 12.1, 12.2], "r²SCAN+rVV10": [-0.65, 0.18, 11.8, 12.0, 12.1], "optB88-vdW": [-0.53, 0.25, 11.0, 11.3, 11.5], "RPBE": [-0.47, 0.27, 10.9, 11.2, 11.4], "bonds_at_the_saddle": "C–H 1.44 Å", "log10_prefactor": 13.5}, {"step": "CH2C(O)CHC(CH2)O* → CH2C(O)CHC(CH)O* + H*", "times": "3", "rev-vdW-DF2": [0.43, 0.96, 4.6, 6.2, 7.2], "r²SCAN+rVV10": [0.42, 0.98, 4.4, 6.0, 7.1], "optB88-vdW": [0.56, 1.09, 3.3, 5.0, 6.3], "RPBE": [0.59, 1.13, 2.9, 4.7, 6.0], "bonds_at_the_saddle": "C–H 1.65 Å", "log10_prefactor": 14.6}, {"step": "CH2C(O)CHC(CH)O* → CH2C(O)CHC(C)O* + H*", "times": "3", "rev-vdW-DF2": [-0.2, 0.45, 9.4, 10.1, 10.6], "r²SCAN+rVV10": [-0.29, 0.41, 9.9, 10.5, 10.9], "optB88-vdW": [-0.16, 0.5, 8.9, 9.7, 10.2], "RPBE": [-0.2, 0.45, 9.4, 10.1, 10.5], "bonds_at_the_saddle": "C–H 1.62 Å", "log10_prefactor": 14.0}, {"step": "CH2C(O)CHC(C)O* → CH2C(CH)O* + CCO*", "times": "3", "rev-vdW-DF2": [0.13, 0.92, 5.1, 6.7, 7.9], "r²SCAN+rVV10": [0.21, 1.06, 3.6, 5.5, 6.9], "optB88-vdW": [0.12, 0.91, 5.2, 6.8, 8.0], "RPBE": [-0.25, 0.66, 7.9, 9.1, 9.9], "bonds_at_the_saddle": "C–C 1.93 Å", "log10_prefactor": 14.9}, {"step": "CH2C(CH)O* → CH2C(C)O* + H*", "times": "3", "rev-vdW-DF2": [-0.27, 0.37, 10.2, 10.7, 11.1], "r²SCAN+rVV10": [-0.33, 0.36, 10.3, 10.8, 11.2], "optB88-vdW": [-0.23, 0.41, 9.7, 10.3, 10.8], "RPBE": [-0.22, 0.41, 9.7, 10.3, 10.8], "bonds_at_the_saddle": "C–H 1.61 Å", "log10_prefactor": 14.0}, {"step": "CH2C(C)O* → CCO* + CH2*", "times": "3", "rev-vdW-DF2": [-0.27, 0.54, 8.8, 9.7, 10.3], "r²SCAN+rVV10": [-0.24, 0.63, 7.9, 9.0, 9.7], "optB88-vdW": [-0.24, 0.61, 8.1, 9.1, 9.8], "RPBE": [-0.49, 0.41, 10.3, 10.9, 11.3], "bonds_at_the_saddle": "C–C 1.91 Å", "log10_prefactor": 14.5}, {"step": "CCO* → CO* + C*", "times": "6", "rev-vdW-DF2": [-0.63, 0.38, 9.0, 9.6, 10.0], "r²SCAN+rVV10": [-0.81, 0.31, 9.7, 10.2, 10.6], "optB88-vdW": [-0.62, 0.43, 8.4, 9.2, 9.7], "RPBE": [-0.59, 0.44, 8.4, 9.1, 9.6], "bonds_at_the_saddle": "C–C 1.76 Å", "log10_prefactor": 13.0}, {"step": "CO* → CO(g)", "times": "6", "rev-vdW-DF2": [2.03, 2.03, -5.3, -1.7, 0.8], "r²SCAN+rVV10": [2.22, 2.22, -7.3, -3.4, -0.6], "optB88-vdW": [1.99, 1.99, -4.8, -1.3, 1.1], "RPBE": [1.65, 1.65, -1.2, 1.7, 3.7], "log10_prefactor": 16.2}, {"step": "CH2* → CH* + H*", "times": "3", "rev-vdW-DF2": [-0.59, 0.07, 12.9, 12.9, 13.0], "r²SCAN+rVV10": [-0.65, 0.06, 13.0, 13.0, 13.0], "optB88-vdW": [-0.57, 0.08, 12.7, 12.8, 12.8], "RPBE": [-0.55, 0.07, 12.8, 12.9, 12.9], "bonds_at_the_saddle": "C–H 1.50 Å", "log10_prefactor": 13.5}, {"step": "2 CH* → C2H2*", "times": "3/2", "rev-vdW-DF2": [0.42, 1.22, -0.2, 2.1, 3.7], "r²SCAN+rVV10": [0.53, 1.34, -1.6, 1.0, 2.7], "optB88-vdW": [0.45, 1.23, -0.4, 2.0, 3.6], "RPBE": [0.38, 1.17, 0.3, 2.5, 4.1], "bonds_at_the_saddle": "C–C 2.09 Å", "log10_prefactor": 12.8}, {"step": "C2H2* → CHC* + H*", "times": "3/2", "rev-vdW-DF2": [-0.07, 0.68, 7.3, 8.3, 9.1], "r²SCAN+rVV10": [-0.15, 0.65, 7.6, 8.6, 9.4], "optB88-vdW": [-0.02, 0.73, 6.7, 7.9, 8.8], "RPBE": [-0.01, 0.74, 6.6, 7.8, 8.7], "bonds_at_the_saddle": "C–H 1.59 Å", "log10_prefactor": 14.3}, {"step": "CHC* → C2* + H*", "times": "3/2", "rev-vdW-DF2": [0.48, 1.31, 0.7, 2.9, 4.5], "r²SCAN+rVV10": [0.42, 1.31, 0.7, 2.9, 4.5], "optB88-vdW": [0.52, 1.35, 0.3, 2.6, 4.2], "RPBE": [0.55, 1.37, 0.0, 2.4, 4.0], "bonds_at_the_saddle": "C–H 1.60 Å", "log10_prefactor": 14.4}, {"step": "2 H* → H2*, with no saddle by assumption", "times": "21/2", "note": "Many starts of H2* fell apart as they relaxed on the learned potential PET-MAD, so the simulation lets it split and rejoin with no saddle, beside any path that has one. DFT didn't test that.", "reaction_energy_eV": {"rev-vdW-DF2": 0.71, "r²SCAN+rVV10": 0.77, "optB88-vdW": 0.67, "RPBE": 0.66}}, {"step": "H2* → H2(g)", "times": "21/2", "rev-vdW-DF2": [0.52, 0.52, 9.1, 9.9, 10.5], "r²SCAN+rVV10": [0.69, 0.69, 7.3, 8.5, 9.3], "optB88-vdW": [0.44, 0.44, 9.9, 10.6, 11.1], "RPBE": [0.28, 0.28, 11.6, 12.0, 12.3], "log10_prefactor": 14.5}, {"step": "Ru* → Ru(s)", "reaction_energy_eV": {"rev-vdW-DF2": -1.34, "r²SCAN+rVV10": -1.37, "optB88-vdW": -1.26, "RPBE": -1.24}}]}, {"dose": "NH3", "sum": "9 NH3(g) + 3/2 C2* + 6 C* → 9 HCN(g) + 9 H2(g)", "steps": [{"step": "NH3(g) → NH3*", "times": "9", "rev-vdW-DF2": [-1.19, 0.0, 5.3, 5.2, 5.2], "r²SCAN+rVV10": [-1.3, 0.0, 5.3, 5.2, 5.2], "optB88-vdW": [-1.17, 0.0, 5.3, 5.2, 5.2], "RPBE": [-0.64, 0.0, 5.3, 5.2, 5.2]}, {"step": "NH3* + N* → NH2* + NH*", "times": "9", "rev-vdW-DF2": [0.0, 1.21, 0.8, 2.8, 4.2], "r²SCAN+rVV10": [0.01, 1.29, 0.1, 2.2, 3.6], "optB88-vdW": [0.01, 1.22, 0.8, 2.8, 4.2], "RPBE": [0.14, 1.29, 0.0, 2.1, 3.6], "bonds_at_the_saddle": "N–H 1.17 Å, N–H 1.58 Å", "log10_prefactor": 13.5}, {"step": "NH2* → NH* + H*", "times": "9", "rev-vdW-DF2": [-0.68, 0.69, 7.2, 8.2, 9.0], "r²SCAN+rVV10": [-0.77, 0.69, 7.2, 8.2, 9.0], "optB88-vdW": [-0.62, 0.75, 6.6, 7.7, 8.5], "RPBE": [-0.55, 0.79, 6.1, 7.3, 8.2], "bonds_at_the_saddle": "N–H 1.36 Å", "log10_prefactor": 14.3}, {"step": "NH* → H* + N*", "times": "18", "rev-vdW-DF2": [-0.18, 1.07, 3.3, 5.1, 6.3], "r²SCAN+rVV10": [-0.25, 1.1, 3.0, 4.8, 6.1], "optB88-vdW": [-0.13, 1.12, 2.9, 4.7, 6.0], "RPBE": [-0.15, 1.09, 3.2, 5.0, 6.2], "bonds_at_the_saddle": "N–H 1.44 Å", "log10_prefactor": 14.5}, {"step": "C2* + H* → CHC*", "times": "3/2", "rev-vdW-DF2": [-0.48, 0.82, 4.7, 6.3, 7.4], "r²SCAN+rVV10": [-0.42, 0.89, 4.1, 5.7, 6.9], "optB88-vdW": [-0.52, 0.83, 4.7, 6.3, 7.3], "RPBE": [-0.55, 0.82, 4.8, 6.3, 7.4], "bonds_at_the_saddle": "C–H 1.60 Å", "log10_prefactor": 13.5}, {"step": "CHC* → CH* + C*", "times": "3/2", "rev-vdW-DF2": [-0.3, 1.04, 2.1, 3.9, 5.3], "r²SCAN+rVV10": [-0.41, 1.07, 1.8, 3.7, 5.1], "optB88-vdW": [-0.32, 1.03, 2.2, 4.0, 5.4], "RPBE": [-0.26, 1.05, 2.0, 3.9, 5.2], "bonds_at_the_saddle": "C–C 2.12 Å", "log10_prefactor": 13.1}, {"step": "CH* → C* + H*", "times": "3/2", "rev-vdW-DF2": [0.05, 0.84, 5.2, 6.6, 7.6], "r²SCAN+rVV10": [-0.04, 0.82, 5.4, 6.8, 7.8], "optB88-vdW": [0.11, 0.9, 4.6, 6.1, 7.2], "RPBE": [0.12, 0.9, 4.7, 6.2, 7.2], "bonds_at_the_saddle": "C–H 1.62 Å", "log10_prefactor": 14.1}, {"step": "C* + N* → CN*", "times": "9", "rev-vdW-DF2": [0.95, 2.32, -10.8, -6.6, -3.6], "r²SCAN+rVV10": [1.06, 2.52, -13.0, -8.4, -5.1], "optB88-vdW": [0.9, 2.32, -10.9, -6.6, -3.6], "RPBE": [0.79, 2.24, -10.0, -5.8, -2.9], "bonds_at_the_saddle": "C–N 1.90 Å", "log10_prefactor": 13.8}, {"step": "CN* + H* → HCN*", "times": "9", "rev-vdW-DF2": [0.1, 0.85, 4.3, 5.9, 7.0], "r²SCAN+rVV10": [0.2, 0.9, 3.7, 5.4, 6.6], "optB88-vdW": [0.11, 0.86, 4.2, 5.8, 6.9], "RPBE": [0.16, 0.84, 4.4, 6.0, 7.1], "bonds_at_the_saddle": "C–H 1.47 Å", "log10_prefactor": 13.4}, {"step": "HCN* → HCN(g)", "times": "9", "rev-vdW-DF2": [2.05, 2.05, -4.6, -0.9, 1.7], "r²SCAN+rVV10": [2.3, 2.3, -7.3, -3.1, -0.2], "optB88-vdW": [1.86, 1.86, -2.7, 0.7, 3.1], "RPBE": [1.21, 1.21, 4.3, 6.4, 8.0], "log10_prefactor": 17.1}, {"step": "2 H* → H2*, with no saddle by assumption", "times": "9", "values": "as above"}, {"step": "H2* → H2(g)", "times": "9", "values": "as above"}]}]}, "competing_reactions": {"fastest_steps_of_each_reactant_and_ligand": {"Ru(acac)3*": [{"step": "Ru(acac)3* → Ru(CH3C(O)CHC(CH2)O)(acac)2* + H*", "values": "as above"}, {"step": "Ru(acac)3* → Ru(acac)2* + acac*", "note": "Its top is the highest of several saddles.", "rev-vdW-DF2": [-1.77, 0.41, 8.1, 8.9, 9.5], "r²SCAN+rVV10": [-1.97, 0.45, 7.7, 8.6, 9.2], "optB88-vdW": [-1.48, 0.37, 8.5, 9.3, 9.8], "RPBE": [-0.64, 0.32, 9.1, 9.8, 10.2], "bonds_at_the_saddle": "Ru–O 2.08 Å", "log10_prefactor": 12.5}, {"step": "Ru(acac)3* + H* → Ru(acac)2* + Hacac*", "note": "Its top isn't a converged saddle, but is held where a learned potential's was.", "rev-vdW-DF2": [-1.18, 1.11, 1.6, 3.7, 5.1], "r²SCAN+rVV10": [-1.3, 1.11, 1.7, 3.7, 5.2], "optB88-vdW": [-0.93, 1.08, 1.9, 3.9, 5.3], "RPBE": [-0.16, 0.96, 3.2, 5.0, 6.3], "log10_prefactor": 13.4}, {"step": "Ru(acac)3* → Ru(acac)3(g)", "rev-vdW-DF2": [3.3, 3.3, -12.5, -6.3, -1.9], "r²SCAN+rVV10": [3.88, 3.88, -18.7, -11.4, -6.3], "optB88-vdW": [3.23, 3.23, -11.8, -5.7, -1.4], "RPBE": [-1.01, 0.0, 13.0, 13.1, 13.1], "log10_prefactor": 22.7}], "NH3*": [{"step": "NH3* → NH3(g)", "rev-vdW-DF2": [1.19, 1.19, 3.7, 5.6, 7.0], "r²SCAN+rVV10": [1.3, 1.3, 2.4, 4.6, 6.1], "optB88-vdW": [1.17, 1.17, 3.9, 5.8, 7.2], "RPBE": [0.64, 0.64, 9.5, 10.4, 11.1], "log10_prefactor": 16.1}, {"step": "acac* + NH3* → Hacac* + NH2*", "rev-vdW-DF2": [0.41, 1.04, 1.7, 3.4, 4.7], "r²SCAN+rVV10": [0.44, 1.08, 1.2, 3.1, 4.4], "optB88-vdW": [0.43, 1.03, 1.7, 3.5, 4.8], "RPBE": [0.47, 1.14, 0.6, 2.6, 4.0], "bonds_at_the_saddle": "N–H 1.87 Å, O–H 1.01 Å", "log10_prefactor": 12.6}, {"step": "NH3* + O* → NH2* + OH*", "rev-vdW-DF2": [0.55, 1.15, 1.0, 3.0, 4.4], "r²SCAN+rVV10": [0.57, 1.22, 0.3, 2.4, 3.9], "optB88-vdW": [0.58, 1.14, 1.1, 3.1, 4.5], "RPBE": [0.66, 1.13, 1.2, 3.2, 4.6], "bonds_at_the_saddle": "N–H 2.07 Å, H–O 0.99 Å", "log10_prefactor": 13.1}, {"step": "NH3* → NH2* + H*", "rev-vdW-DF2": [-0.18, 1.21, 1.0, 3.0, 4.4], "r²SCAN+rVV10": [-0.24, 1.24, 0.7, 2.8, 4.2], "optB88-vdW": [-0.12, 1.27, 0.4, 2.5, 3.9], "RPBE": [-0.01, 1.36, -0.6, 1.7, 3.2], "bonds_at_the_saddle": "N–H 1.42 Å", "log10_prefactor": 13.7}], "H2*": [{"step": "H2* → 2 H*", "rev-vdW-DF2": [-0.71, 0.04, 13.0, 13.1, 13.1], "r²SCAN+rVV10": [-0.77, 0.02, 13.0, 13.1, 13.1], "optB88-vdW": [-0.67, 0.05, 13.0, 13.1, 13.1], "RPBE": [-0.66, 0.04, 13.0, 13.1, 13.1], "bonds_at_the_saddle": "H–H 1.18 Å", "log10_prefactor": 13.4}, {"step": "H2* → H2(g)", "values": "as above"}], "acac*": [{"step": "acac* → CH3C(O)CHC(CH2)O* + H*", "rev-vdW-DF2": [-0.54, 0.24, 12.0, 12.2, 12.4], "r²SCAN+rVV10": [-0.72, 0.12, 13.0, 13.1, 13.1], "optB88-vdW": [-0.45, 0.34, 11.0, 11.4, 11.7], "RPBE": [-0.41, 0.34, 11.0, 11.4, 11.7], "bonds_at_the_saddle": "C–H 1.43 Å", "log10_prefactor": 14.4}, {"step": "acac* + NH3* → Hacac* + NH2*", "values": "as above"}]}, "the_precursor_alone": {"about": "One dose and purge of the precursor on the clean face at 400 °C, in rev-vdW-DF2's simulation.", "gases_given_off_less_taken_up_per_nm2": {"H2(g)": 8.9, "CO(g)": 5.1, "Ru(acac)3(g)": -0.85}, "left_on_each_nm2": {"C2*": 2.9, "C*": 1.8}, "one_of_its_routes": "Ru(acac)3(g) → Ru(s) + 6 CO(g) + 21/2 H2(g) + 3 C2* + 3 C*", "steps": [{"step": "Ru(acac)3(g) → Ru(acac)3*", "values": "as above"}, {"step": "Ru(acac)3* → Ru(CH3C(O)CHC(CH2)O)(acac)2* + H*", "values": "as above"}, {"step": "Ru(CH3C(O)CHC(CH2)O)(acac)2* → Ru(acac)2* + CH3C(O)CHC(CH2)O*", "values": "as above"}, {"step": "Ru(acac)2* → Ru(CH3C(O)CHC(CH2)O)(acac)* + H*", "values": "as above"}, {"step": "Ru(CH3C(O)CHC(CH2)O)(acac)* → Ru(acac)* + CH3C(O)CHC(CH2)O*", "values": "as above"}, {"step": "Ru(acac)* → Ru(CH3C(O)CHC(CH2)O)* + H*", "values": "as above"}, {"step": "Ru(CH3C(O)CHC(CH2)O)* → Ru* + CH3C(O)CHC(CH2)O*", "values": "as above"}, {"step": "CH3C(O)CHC(CH2)O* → CH2C(O)CHC(CH2)O* + H*", "times": "3", "values": "as above"}, {"step": "CH2C(O)CHC(CH2)O* → CH2C(O)CHC(CH)O* + H*", "times": "3", "values": "as above"}, {"step": "CH2C(O)CHC(CH)O* → CH2C(O)CHC(C)O* + H*", "times": "3", "values": "as above"}, {"step": "CH2C(O)CHC(C)O* → CH2C(CH)O* + CCO*", "times": "3", "values": "as above"}, {"step": "CH2C(CH)O* → CH2C(C)O* + H*", "times": "3", "values": "as above"}, {"step": "CH2C(C)O* → CCO* + CH2*", "times": "3", "values": "as above"}, {"step": "CCO* → CO* + C*", "times": "6", "values": "as above"}, {"step": "CO* → CO(g)", "times": "6", "values": "as above"}, {"step": "CH2* → CH* + H*", "times": "3", "values": "as above"}, {"step": "CH* + C* → CHC*", "times": "3", "rev-vdW-DF2": [0.3, 1.35, -1.4, 1.1, 2.9], "r²SCAN+rVV10": [0.41, 1.48, -2.8, 0.0, 1.9], "optB88-vdW": [0.32, 1.36, -1.5, 1.1, 2.8], "RPBE": [0.26, 1.31, -0.9, 1.5, 3.2], "bonds_at_the_saddle": "C–C 2.12 Å", "log10_prefactor": 13.0}, {"step": "CHC* → C2* + H*", "times": "3", "values": "as above"}, {"step": "2 H* → H2*, with no saddle by assumption", "times": "21/2", "values": "as above"}, {"step": "H2* → H2(g)", "times": "21/2", "values": "as above"}, {"step": "Ru* → Ru(s)", "values": "as above"}]}, "by_thermodynamics": {"about": "Each reactant's most favourable overall reaction by itself or with the film, whatever its rate, among the calculated solids and this network's gases, by rev-vdW-DF2's free energy at 300 °C.", "Ru(acac)3": {"reaction": "Ru(acac)3(g) → Ru(s) + 27/4 C(s) + 3 CO2(g) + 21/4 CH4(g)", "electronic energy, and free energy at 200, 300 and 400 °C with each gas at 1 bar, in eV": {"rev-vdW-DF2": [-4.47, -9.47, -10.4, -11.32], "r²SCAN+rVV10": [-4.12, -9.11, -10.05, -10.97], "optB88-vdW": [-4.3, -9.3, -10.24, -11.15], "RPBE": [-5.27, -10.27, -11.2, -12.12]}, "agreement": "The functionals agree on the sign at 300 °C, where they differ by up to 1.15 eV, or 11% of its mean size."}, "NH3": {"reaction": "NH3(g) → 3/2 H2(g) + 1/2 N2(g)", "electronic energy, and free energy at 200, 300 and 400 °C with each gas at 1 bar, in eV": {"rev-vdW-DF2": [0.84, -0.01, -0.12, -0.24], "r²SCAN+rVV10": [0.99, 0.14, 0.03, -0.09], "optB88-vdW": [0.77, -0.08, -0.19, -0.31], "RPBE": [0.8, -0.05, -0.16, -0.28]}, "agreement": "The functionals disagree on the sign at 300 °C, where they differ by up to 0.22 eV, or 176% of its mean size."}, "H2": "none"}, "decomposition_in_the_gas": {"method": "Single points in Gaussian bases in our DFT code, on PBE0-D3(BJ) structures, for the single steps that a search with the learned potential OrbMol-v2 found likeliest. Saddles have transition-state theory's rates, and bonds that break without one a ceiling, from rejoining at every collision. The rates are for 10 Pa of the vapour in 100 Pa of N2, and are forward ones alone, so less is lost where the products rejoin. Surfaces, chains and routes of several steps aren't counted, and can be far faster. Against 5 measured rates of silanes' and aluminium alkyls' eliminations at high pressure, the rates were off by a mean factor of 18.1 in ωB97M-V, 19.8 in PBE0-D3(BJ) and 86.0 in r²SCAN-D4. As free-energy barriers, in ωB97M-V, 8 differences between them of over 0.2 eV (0.68 on average) were 29% off, and 100% had the right sign. So ωB97M-V missed our pass mark (tenfold, with differences under 50% off and 85% right in sign). No transition metal's rate was checked, nor the slowing at low pressure. These rates aren't in the simulation.", "Ru(acac)3": {"fastest_at_400_°C": "Ru(acac)3 → Ru(CH3C(O)CHCO)(acac)2 + CH3", "log10 of a ceiling on the calculated channels' forward rate per second at 200, 300 and 400 °C": {"ωB97M-V": [-11.2, -6.0, -2.2], "PBE0-D3(BJ)": [-10.8, -5.5, -1.7], "r²SCAN-D4": [-7.6, -3.1, 0.1], "ωB97M(2)": [-9.3, -4.5, -1.1]}}, "NH3": {"fastest_at_400_°C": "NH3 → NH2 + H", "log10 of a ceiling on the calculated channels' forward rate per second at 200, 300 and 400 °C": {"ωB97M-V": [-38.2, -29.6, -23.6], "PBE0-D3(BJ)": [-36.8, -28.6, -22.7], "r²SCAN-D4": [-36.3, -28.1, -22.3], "ωB97M(2)": [-38.4, -29.8, -23.8], "CCSD(T)": [-37.9, -29.4, -23.5]}}, "H2": {"fastest_at_400_°C": "H2 → 2 H", "log10 of a ceiling on the calculated channels' forward rate per second at 200, 300 and 400 °C": {"ωB97M-V": [-39.8, -31.6, -25.8], "PBE0-D3(BJ)": [-38.0, -30.1, -24.5], "r²SCAN-D4": [-39.4, -31.3, -25.6], "ωB97M(2)": [-39.8, -31.6, -25.8], "CCSD(T)": [-40.2, -31.9, -26.1]}}}}, "simulated_growth": {"about": "Simulated every 25 °C. Growth is the metal's atoms a nm² in the last cycle, and counts from 0.15. It's unlimited, as in chemical vapour deposition, if it's over 30 or if a dose of the precursor by itself still deposits over a quarter as much after 200 to 1,900 s of it, on the shared steps, which lack any traps or routes that this cycle's add. That deposit may then still be changing, by tenfold or more. What one reactant deposits otherwise is named at about that share, and etching is a net loss of the metal. Such rates assume an endless supply of gas. Self-limited growth needn't be saturated, since the cycle may clear the residues that stop a reactant by itself. A window is where growth is self-limited, the metal's share of the deposit is within 9 at.% of the film's, the precursor doesn't go on depositing with its residues, and no foreign solid is named. One is named only if it's favoured at the end of every dose (in unlimited growth, of the precursor's), among the elements and the incomplete set of compounds, nearly all binary, that were calculated. The face also has to hold over one atom a nm² of each of its foreign elements, even if only in whole ligands, so a solid may be favoured within a window too. Of several, the one that gains most for each of its atoms is named, though another may be more stable. Where the cycles swing, and no solid passes that test in all of them, one that passes it in over half of them is named. Wherever growth passed those tests as self-limited, up to five cycles were also run with the precursor's dose 100 times as long, and likewise with that of any co-reactant with Al or Zn. The precursor's part of a deposit is its metal, and that co-reactant's is all the rest. Unless that part was then under 4.5 atoms a nm², or under 7.5 times the usual growth, whole runs followed with the dose 10 and 100 times as long, and one that swings gives its mean. A rise from one length to the next is steep if each usual dose's length adds over 0.15 atoms a nm², and over a quarter of the usual growth. Growth doesn't count as self-limited where that part passes 45 atoms a nm² (80 for the precursor on a metal, with a co-reactant of Si or B, or with one of Al or Zn where the precursor alone deposits under 0.15) with or after a steep rise, even if it then levels off. Where the hundredfold dose gave under 45, but over 13.5 and over 22.5 times the usual growth, a dose 1,000 times as long was run too, which counts only if its own rise is steep. All those runs start from the clean face, which a longer dose can poison sooner, so a rise can be missed. The amounts are given up to 400 °C, and not for the further runs. All four functionals put every checked deposition from a halide, a carbonyl or RuO4 too far uphill, by about half of its enthalpy's mean size, so a lack of growth, or etching, may be false even where they agree.", "doubt": "The precursor's carbon has no sink in the model's main runs, so any that stays shuts the face, and limits the growth by assumption. A lack of deposition by the precursor alone, or a window's upper end, is therefore no sign that it's stable. In the other limit, if its carbon can also become graphite with no barrier, which may be too easy, the precursor alone first goes on depositing at 175 °C in rev-vdW-DF2. Only bare C atoms and chains become graphite, so any other fragments can jam the face, and delay that by over 100 K. Whether rev-vdW-DF2 has a window rests on which adsorbates are assumed to crowd each other.", "rev-vdW-DF2": {"outcomes": {"50 to 175 °C": "no growth of Ru, with solid C favoured", "200 to 325 °C": "self-limited growth, with solid C favoured", "350 to 650 °C": "self-limited growth"}, "°C": [100, 150, 200, 250, 300, 350, 400], "Ru in a cycle": [0.0069, 0.029, 0.23, 0.28, 0.33, 0.81, 0.87], "Ru from the precursor alone, with no sink for its carbon": [0, 0, 0, 0, 0, 0, 0], "Ru from the precursor alone, if its residues can form solids, and its carbon graphite, with no barrier": [0, 0.025, 0.96, 15, 150, 1100, 6000], "where_the_layer_swings_from_cycle_to_cycle_so_that_the_last_ones'_mean_is_given": "300 °C", "C left in broken ligands by its first dose": [9.2, 10, 16, 13, 11, 9.0, 7.7], "at_175_°C_where_the_cycles_give_no_growth": {"left_on_each_nm2": {"CH*": 8.1, "N*": 7.1, "CCO*": 1.0, "CHC*": 0.87}, "most_limiting_step": "CH3* + H* → CH4*, in the dose and purge of H2. Its barrier on the bare face is 1.16 eV. Made ten times faster both ways, it raises the growth a few cycles later from 0.14 to 0.26, the most of 21 tried that pile up no residue. Over the last 20 of 200 more cycles the mean growth is 0.26 with that haste, and 0.14 without."}}, "r²SCAN+rVV10": {"outcomes": {"50 to 175 °C": "no growth of Ru, with solid C favoured", "200 to 275 °C": "self-limited growth, with solid C favoured", "300 to 650 °C": "self-limited growth"}, "°C": [100, 150, 200, 250, 300, 350, 400], "Ru in a cycle": [0, 0.036, 0.29, 0.66, 0.94, 1.0, 1.1], "Ru from the precursor alone, with no sink for its carbon": [0, 0.0057, 0, 0, 0, 0, 0], "Ru from the precursor alone, if its residues can form solids, and its carbon graphite, with no barrier": [0, 0.0072, 0.12, 2.3, 28, 240, 1400], "C left in broken ligands by its first dose": [9.2, 9.1, 10, 15, 12, 12, 11], "at_175_°C_where_the_cycles_give_no_growth": {"left_on_each_nm2": {"N*": 6.1, "CH*": 5.5, "H*": 3.6, "CO*": 1.4}}}, "optB88-vdW": {"outcomes": {"50 to 175 °C": "no growth of Ru, with solid C favoured", "200 to 325 °C": "self-limited growth, with solid C favoured", "350 to 650 °C": "self-limited growth"}, "°C": [100, 150, 200, 250, 300, 350, 400], "Ru in a cycle": [0, 0.051, 0.25, 0.2, 0.48, 0.72, 0.86], "Ru from the precursor alone, with no sink for its carbon": [0, 0.013, 0, 0, 0, 0, 0], "Ru from the precursor alone, if its residues can form solids, and its carbon graphite, with no barrier": [0, 0.043, 1.3, 14, 160, 1000, 5100], "C left in broken ligands by its first dose": [9.1, 9.3, 13, 11, 9.2, 8.0, 7.0], "at_175_°C_where_the_cycles_give_no_growth": {"left_on_each_nm2": {"N*": 7.0, "CH*": 6.0, "CHC*": 1.3, "CCO*": 1.1}, "most_limiting_step": "CH3* + H* → CH4*, in the dose and purge of H2. Its barrier on the bare face is 1.06 eV. Made ten times faster both ways, it raises the growth a few cycles later from 0.15 to 0.34, the most of 23 tried that pile up no residue. Over the last 20 of 200 more cycles the mean growth is 0.34 with that haste, and 0.15 without."}}, "RPBE": {"outcomes": {"50 to 650 °C": "no growth of Ru"}, "°C": [100, 150, 200, 250, 300, 350, 400], "Ru in a cycle": [0, 0, 0, 0, 0, 0, 0], "Ru from the precursor alone, with no sink for its carbon": [0, 0, 0, 0, 0, 0, 0], "Ru from the precursor alone, if its residues can form solids, and its carbon graphite, with no barrier": [0, 0, 0, 0, 0, 0, 0], "C left in broken ligands by its first dose": [0, 0, 0, 0, 0, 0, 0], "at_400_°C_where_the_cycles_give_no_growth": {"left_on_each_nm2": {"N*": 4.1}}}, "rev-vdW-DF2, if every adsorbate crowds every other": {"50 to 175 °C": "no growth of Ru, with solid C favoured", "200 to 425 °C": "no growth of Ru", "450 to 650 °C": "self-limited growth"}}, "one_simulated_cycle": {"about": "Cycle 4 of rev-vdW-DF2's simulation at 375 °C, on each nm². Only the largest amounts are given.", "doses": [{"dose": "Ru(acac)3", "gases_given_off_less_taken_up": {"H2(g)": 8.7, "CO(g)": 5.3, "HCN(g)": 1.3, "Ru(acac)3(g)": -0.89}, "left_after_its_purge": {"N*": 4.6, "C2*": 2.7, "C*": 1.7, "CN*": 0.054}}, {"dose": "NH3", "gases_given_off_less_taken_up": {"H2(g)": 13, "NH3(g)": -9.9, "HCN(g)": 3.3, "N2(g)": 0.13}, "left_after_its_purge": {"N*": 7.0, "CN*": 3.9}}, {"dose": "H2", "gases_given_off_less_taken_up": {"H2(g)": -4.2, "HCN(g)": 3.4, "NH3(g)": 1.6, "CH4(g)": 0.01}, "left_after_its_purge": {"N*": 5.6, "CN*": 0.29, "C*": 0.21}}]}, "simulated_window_up_to_400_°C": {"rev-vdW-DF2": "350 to 400 °C", "r²SCAN+rVV10": "300 to 400 °C", "optB88-vdW": "350 to 400 °C", "RPBE": "none", "agreement": "The functionals disagree on whether there is one.", "rev-vdW-DF2, if every adsorbate crowds every other": "none", "what the precursor's own deposition leaves of each window if its carbon can also become graphite with no barrier": {"rev-vdW-DF2": "none", "r²SCAN+rVV10": "none", "optB88-vdW": "none"}, "caveat": "Within rev-vdW-DF2's window, a long dose of the precursor by itself favours solid C. It might go on decomposing on that solid, which the model can't show, so a real window may end far lower.", "solids_within_a_cycle": "At 375 °C rev-vdW-DF2 favours solid C after Ru(acac)3, by 0.82 eV an atom. The model keeps such atoms on top, for another dose to remove, so a real film may be less pure, or that solid.", "self-limited growth, without the window's other conditions": {"rev-vdW-DF2": "200 to 400 °C", "r²SCAN+rVV10": "200 to 400 °C", "optB88-vdW": "200 to 400 °C", "RPBE": "none"}}}